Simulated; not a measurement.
{"formula": "VRh", "space_group": "Cmmm", "property": "core-level shift in X-ray photoemission", "of": {"line": "V 2p", "reference": "vanadium, in space group 229"}, "method": {"name": "r²SCAN without spin–orbit coupling, with a core electron lifted to the Fermi level on one atom in a supercell of 32 atoms, and the valence electrons relaxed (ΔSCF). Our own script subtracts the reference crystal's result", "program": "VASP 6.6.1", "known_error": "Our only tests on magnets were ten lines of Fe, Co, Ni, NiO, Co₃Sn₂S₂, CuBi₂O₄ and VN (to which r²SCAN gives moments), of which divalent Cu's lay 1.5 eV below the measured one, and the others from 0.7 below to 0.4 above, while in ionic oxides without moments most lines were about 1 eV too high. Those tests didn't try a hole again from a larger moment. The reference was allowed no moments, and allowing them could change this shift."}, "notes": ["A positive shift is a higher binding energy than the reference's. The initial-state part is from the level's depth in the ground state, and the screening part is positive where the hole is screened less well than in the reference. Satellites, vibrations and surfaces are left out.", "The reference was calculated at its measured structure."], "caution": "The crystal's structure or ground state is in some doubt; see the notes after the results.", "structure": {"cell": {"a": 5.744, "b": 6.7, "c": 2.793}, "sites": [["V", "4g", 0.2055, 0, 0], ["Rh", "4j", 0, 0.2836, 0.5]], "relaxed_in": "r²SCAN", "starting_structure": "a calculated one from the Materials Project"}, "values": {"binding_energy_from_the_fermi_level_eV": 512.37, "binding_energy_shift_eV": null, "initial_state_part_eV": null, "screening_part_eV": -0.42, "counted_from": "the Fermi level", "reference_counted_from": "the Fermi level"}, "ground_state": {"method": "r²SCAN", "program": "our DFT code", "energy_above_hull_meV_per_atom": 0, "magnetic_order": "antiferromagnetic", "kind_of_order_is_decided_in_this_method": false}, "notes_on_the_results": {"notes": ["The spins were started in the crystal's antiferromagnetic order. The reference, vanadium, is calculated with no moments allowed, so any shift includes what the moments themselves do. Any shift or part of it that depends much on that choice is left out. The binding energy depends on it by as many eV as the shift does. The calculated moment on V, if it is real, would split the line into a multiplet. That is left out, since the level is averaged over both spins, so a spectrum's tallest peak may lie elsewhere. The hole changes its atom's valence moment from 0.5 to 2.3 μB. A real line then has satellites, and this is the energy of its best screened part. With the hole, the moments of other atoms changed markedly, which they may have no time to do in photoemission, so the energy may be too low.", "The level's depth is from the crystal's own cell, and the screening part from two runs of the supercell with the same settings, with the hole and without. There the hole's atom is a species of its own, and the others may have softer PAW files. A first run of the hole, continued from the ground state, lowered its atom's moment to 0.3 μB, so a second was minimised directly, from about 1.5 μB more than the atom has in the ground state, on another patched build of the same VASP. That one is 0.42 eV lower, and is the one taken. The times include both. No other start was tried.", "The remaining notes are on the crystal's structure and ground state.", "The magnetic order is undecided, since the lowest states are too close to rank with confidence. DFT often gives a metal weak moments that the real one lacks, so this one's may not be real."]}, "run_times": {"this_property": ["VASP, r²SCAN ground state with its core levels, 2 runs: 14 s (1 atom, 25×25×25 k-mesh) and 6.3 min (4 atoms, 4,000 k-points, spin-polarised) on 16 vCPUs (AMD EPYC).", "VASP, r²SCAN ΔSCF core-level binding energy from a ground state and a core-hole run, 2 runs (4×4×4 k-mesh): 2.9 min (27 atoms) and 27 min (32 atoms, spin-polarised) on 16 vCPUs (AMD EPYC).", "VASP, r²SCAN core-hole run by direct minimisation (32 atoms, 4×4×4 k-mesh, spin-polarised): 73 min on 16 vCPUs (AMD EPYC).", "Together these used 29 vCPU-hours.", "Its runs, timed or not, include those on its reference."]}}